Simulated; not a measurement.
{"formula": "C26H22MnN12", "space_group": "P-1", "property": "band gap and magnetic moments under pressure", "method": {"name": "r²SCAN+rVV10, from cells of slightly less and more volume with the shape and atoms relaxed, at 0 K", "program": "dft", "known_error": "In our tests of r²SCAN on nine mostly stiff crystals without moments, the gap's dE/d ln V was on average 1.0 eV from the measured one and its dE/dP 7 meV per GPa, though a soft crystal's error per GPa can be many times that, and those tests say nothing of a magnet's slopes."}, "notes": ["Its molecules, chains or layers are only weakly bound to one another, so the modulus, and any slope per GPa, is rough.", "The remaining notes are on the crystal's structure and ground state.", "r²SCAN makes azides too stable beside N₂. So an azide can seem stable though the real one would release energy by giving off N₂.", "Without a U, the gap in r²SCAN+rVV10 of a compound with moments on an open d shell can be several times too narrow.", "r²SCAN+rVV10 can choose the wrong magnetic order, or give one to a crystal that really has none."], "caution": "Some of these results are doubtful; see the notes after them.", "values": {"gap_slope_with_pressure_meV_per_GPa": null, "gap_slope_with_log_volume_eV": null, "least_direct_gap_slope_with_log_volume_eV": null, "log_moment_slope_with_log_volume": -0.02, "hydrostatic_bulk_modulus_GPa": 12.9}, "structure": {"cell": {"a": 8.062, "b": 8.506, "c": 10.467, "alpha": 65.87, "beta": 84.05, "gamma": 70.5}, "sites": [["Mn", "1a", 0, 0, 0], ["C", "2i", 0.1121, 0.2085, 0.6149], ["C", "2i", 0.129, 0.0243, 0.6808], ["C", "2i", 0.1259, 0.7571, 0.8205], ["C", "2i", 0.1649, 0.2721, 0.4777], ["C", "2i", 0.1949, 0.9107, 0.6074], ["C", "2i", 0.2308, 0.1571, 0.406], ["C", "2i", 0.2469, 0.9738, 0.47], ["C", "2i", 0.2458, 0.5745, 0.6775], ["C", "2i", 0.2964, 0.6178, 0.1527], ["C", "2i", 0.3605, 0.8475, 0.1765], ["C", "2i", 0.4259, 0.45, 0.7408], ["C", "2i", 0.4576, 0.4931, 0.2137], ["C", "2i", 0.4781, 0.2687, 0.7579], ["N", "2i", 0.0884, 0.9229, 0.8149], ["N", "2i", 0.1173, 0.2168, 0.921], ["N", "2i", 0.1782, 0.2753, 0.9832], ["N", "2i", 0.1897, 0.7414, 0.6997], ["N", "2i", 0.2383, 0.3345, 0.0429], ["N", "2i", 0.248, 0.7933, 0.1317], ["H", "2i", 0.0621, 0.2955, 0.6716], ["H", "2i", 0.1131, 0.64, 0.91], ["H", "2i", 0.1553, 0.4144, 0.4239], ["H", "2i", 0.1498, 0.5029, 0.7227], ["H", "2i", 0.2026, 0.5753, 0.1188], ["H", "2i", 0.2411, 0.6103, 0.5647], ["H", "2i", 0.2668, 0.2128, 0.2978], ["H", "2i", 0.2966, 0.885, 0.4147], ["H", "2i", 0.3195, 0.9901, 0.1587], ["H", "2i", 0.3918, 0.2167, 0.7254], ["H", "2i", 0.4905, 0.3546, 0.2225]], "relaxed_in": "r²SCAN+rVV10", "starting_structure": "a measured one from the Crystallography Open Database"}, "ground_state": {"method": "r²SCAN+rVV10", "program": "dft", "energy_above_hull_meV_per_atom": 232, "band_gap_eV": 1.8, "magnetic_order": "ferromagnetic", "kind_of_order_is_decided_in_this_method": false}, "notes_on_the_results": {"notes": ["With 2% less and more volume (steps of 0.02 in ln V), and the shape and atoms relaxed, in the same magnetic order, the pressure changes by +0.28 and −0.24 GPa, which is a bulk modulus of 12.9 GPa. Each 1% of volume changes a by 0.55%, b by 0.15% and c by 0.18%, and the angles too.", "The r²SCAN+rVV10 gap changes by −38 meV when squeezed and by +25 meV when stretched. Those make no single slope. The squeezed side alone gives a dE/d ln V of 1.92 eV and the stretched side 1.27, and neither counts as a result.", "The least direct gap changes by −43 meV when squeezed and by +23 meV when stretched. Those make no single slope. The squeezed side alone gives a dE/d ln V of 2.15 eV and the stretched side 1.17, and neither counts as a result.", "The integral of the spin density's size, which is 0.08 μB per atom, changes by +0.05% when squeezed and by −0.04% when stretched, so d ln m/d ln V is −0.02. The net moment doesn't change.", "The remaining notes are on the crystal's structure and ground state.", "Its volume ends 5% smaller than in the measured structure from which it began. The calculation leaves out thermal and zero-point expansion.", "The magnetic order is undecided, since the lowest states are too close to rank with confidence. The spins lie 8.1 Å or more apart and hardly couple, so they would be paramagnetic at all but the lowest temperatures."]}, "run_times": {"this_property": ["r²SCAN+rVV10 relaxation in a fixed cell, 11 runs (61 atoms, 75 k-points, spin-polarised): from 59 s (1 step) to 3.6 min (10 steps) on 16 vCPUs (AMD EPYC), summing to 30 min.", "r²SCAN+rVV10 single point with band energies, 3 runs (61 atoms, 75 k-points, spin-polarised): from 63 s (bands at 67 k-points) to 65 s (bands at 66 k-points) on 16 vCPUs (AMD EPYC), summing to 3.2 min.", "Together these used 8.9 vCPU-hours."]}}